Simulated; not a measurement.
{"formula": "LaNiPdSb2", "space_group": "P4/nmm", "property": "Bader charges", "method": {"name": "r²SCAN, with Bader's analysis of the density", "program": "our DFT code", "known_error": "In our tests on over 100 crystals, our DFT code's and VASP's mean charges of an element differed by 0.01 e in the median, and by about 0.3 e at most, in perchlorates, where our DFT code's match a calculation with all the electrons."}, "notes": ["Sites are numbered by element in the order of the structure's list, and are given only where an element's atoms differ by 0.05 e or more.", "A Bader charge is not an oxidation state: in a salt it's usually smaller, and in an alloy it also counts how the atoms share the space.", "Our own script averages the atoms' charges, and gives any maximum of the density on a bond between two like atoms of a non-metal or metalloid to those atoms.", "Electrons between the atoms, as in an electride, count as an atom's unless the density has a maximum there.", "The values leave out spin–orbit coupling."], "structure": {"origin_choice": 2, "cell": {"a": 4.544, "c": 10.541}, "sites": [["La", "2c", 0.25, 0.25, 0.2283], ["Ni", "2a", 0.75, 0.25, 0], ["Pd", "2c", 0.25, 0.25, 0.6373], ["Sb", "2b", 0.75, 0.25, 0.5], ["Sb", "2c", 0.25, 0.25, 0.8867]], "relaxed_in": "r²SCAN", "starting_structure": "a calculated one from the Open Quantum Materials Database"}, "values": {"mean_charges_e": {"La": 1.58, "Ni": -0.36, "Pd": -0.79, "Sb": -0.21}, "charges_of_unlike_sites_e": {"Sb1": 0.01, "Sb2": -0.43}, "mean_basin_volumes_Å3": {"La": 23.1, "Ni": 15.5, "Pd": 21.4, "Sb": 24.4}}, "ground_state": {"method": "r²SCAN", "program": "our DFT code", "energy_above_hull_meV_per_atom": 61, "magnetic_order": "none"}, "notes_on_the_results": {"notes": ["The remaining notes are on the crystal's structure and ground state.", "The crystal lies 61 meV per atom above another structure of this formula, one from OQMD in space group P4/nmm too but with its atoms arranged differently."]}, "run_times": {"this_property": ["Our DFT code, r²SCAN single point with Bader charges (10 atoms, 384 k-points): 42 s on 4 vCPUs (Intel Xeon)."]}}